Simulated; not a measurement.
{"formula": "Sc6C2Sb3", "space_group": "I4/mmm", "property": "electric field gradients and quadrupole couplings", "method": {"name": "r²SCAN", "program": "dft", "known_error": "In our tests on 74 crystals, 83 quadrupole couplings of various elements lay typically 10% from the measured ones, and within 25% four times in five, though small ones can be far off."}, "notes": ["The gradients are for atoms at rest. Vzz is the tensor's principal value of largest size. A coupling is the size of eQVzz/h, for the isotope's tabulated quadrupole moment Q (Stone, IAEA, INDC(NDS)-0833, 2021). A site's number counts its element's sites in the structure's order.", "Spin–orbit coupling is left out, which can move the gradients at and beside Sb. In our tests it moved some heavy elements' by next to nothing, and Bi's in Bi₂Se₃ by over half."], "caution": "Some of these results are doubtful; see the notes after them.", "values": {"sites": {"Sc1": {"Vzz_1e21_V_per_m2": -7.35, "asymmetry": 0.0, "isotope": "45Sc", "quadrupole_coupling_size_MHz": 39.1, "highest_NQR_line_MHz": 8.38}, "Sc2": {"Vzz_1e21_V_per_m2": -10.7, "asymmetry": 0.02, "isotope": "45Sc", "quadrupole_coupling_size_MHz": 56.8, "highest_NQR_line_MHz": 12.2}, "C": {"Vzz_1e21_V_per_m2": -0.19, "asymmetry": 0.0}, "Sb1": {"Vzz_1e21_V_per_m2": 8.14, "asymmetry": 0.0, "Vzz_axis": "along c", "isotope": "121Sb", "quadrupole_coupling_size_MHz": 107, "highest_NQR_line_MHz": 32.1}, "Sb2": {"Vzz_1e21_V_per_m2": -2.83, "asymmetry": 0.0, "Vzz_axis": "along c (towards a neighbouring Sc)", "isotope": "121Sb", "quadrupole_coupling_size_MHz": 37.1, "highest_NQR_line_MHz": 11.1}}}, "structure": {"cell": {"a": 4.427, "c": 23.513}, "sites": [["Sc", "4e", 0, 0, 0.3105], ["Sc", "8g", 0, 0.5, 0.0857], ["C", "4e", 0, 0, 0.3998], ["Sb", "2a", 0, 0, 0], ["Sb", "4e", 0, 0, 0.1819]], "relaxed_in": "r²SCAN", "starting_structure": "a calculated one from the Alexandria database"}, "ground_state": {"method": "r²SCAN", "program": "dft", "energy_above_hull_meV_per_atom": 34, "magnetic_order": "none"}, "notes_on_the_results": {"notes": ["By Löwdin's projections, Sb1's p orbital along the axis of Vzz holds 1.33 electrons, and the two across it 1.42 each on average; Sb2's p orbital along the axis of Vzz holds 1.40 electrons, and the two across it 1.37 each on average. These counts move charge from anions to cations, so they compare only between sites with like neighbours, and to about 0.03 electron. In our tests an imbalance of under 0.2 electron followed the gradient poorly.", "At Sc1, Sc2 and C, a coarser mesh of k-points may change the gradient by up to a quarter, or by 0.04 × 10²¹ V/m² where it is small."]}, "run_times": {"this_property": ["r²SCAN single point with electric field gradients (11 atoms, 800 k-points): 10 s on 16 vCPUs (AMD EPYC).", "r²SCAN single point with electric field gradients (11 atoms, 512 k-points): 32 s on 4 vCPUs (Intel Xeon).", "r²SCAN single point (11 atoms, 512 k-points): 29 s on 4 vCPUs (AMD EPYC).", "Together these used 6.7 vCPU-minutes."]}}